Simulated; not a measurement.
{"title": "Later ligand exchange, on amorphous SiO₂ with 4.1 OH per nm²: first SiMeCl₃ binds at O–H and loses Cl as HCl; and in this step the grafted group loses Cl as HCl to another O–H", "sort": "later ligand exchange", "process": "Steps of this sort occur in a precursor's half-cycle of atomic layer deposition. These molecules and this surface are one of many combinations that were calculated for comparison, and need not be a working process.", "equation": "O–H* + O–SiMeCl₂* → (O)₂SiMeCl* + HCl", "notation": "A star marks what is bound to the surface. The atoms before a grafted atom count the surface's hydrogens that its ligands have taken, and it may be bonded to more. Me is methyl.", "surface": "amorphous SiO₂ with 4.1 OH per nm², carrying the product of O–H* + SiMeCl₃ → O–SiMeCl₂* + HCl. Its Si atom is bonded to one O of the face's own", "molecules": ["SiMeCl₃, trichloro(methyl)silane", "HCl, hydrogen chloride"], "series": [{"series": "on amorphous SiO₂ with 4.1 OH per nm²: first SiMeL₃ binds at O–H and loses L as HL; and in this step the grafted group loses L as HL to another O–H", "what_changes": "the ligand L", "here": "Cl"}, {"series": "on amorphous SiO₂ with 4.1 OH per nm²: first a precursor of Si binds at O–H and loses Cl as HCl; and in this step the grafted group loses Cl as HCl to another O–H", "what_changes": "the rest of the precursor", "here": "SiMeCl₃"}, {"series": "on amorphous SiO₂ with 4.1 OH per nm²: SiMeCl₃ loses one Cl after another, the first as it arrives from the gas", "what_changes": "the number of ligands already lost", "here": 1}], "method": {"slab": "The slab was cut from a glass that the learned potential PET-MAD-S 1.6 quenched from the melt, and that r²SCAN+rVV10 relaxed to zero stress. Its lower part is held, and the cut bonds there are capped with H or OH. That potential chose which silanols to condense, and annealed the top, and r²SCAN+rVV10 then chose among several forms. This is one patch of 1.5 nm² of one glass, whose sites differ from each other and from other patches'. It has strained small rings, and hollows about 5 Å deep. The first exchange was kept to silanols with another Si's within 3.2 Å, so that a second is in reach. For this record DFT relaxed all but the 34 held atoms of the slab's 107 (Si₃₀CH₁₄O₆₀Cl₂), in a periodic cell of 12.05 by 12.04 Å at 91° (1.45 nm²) that is 25 Å high. Any DFT that went into making the slab beforehand, as for its lattice constants, was done in our DFT code, another plane-wave PAW code.", "dft": "Plane-wave PAW DFT in VASP 6.6.1, with a cutoff of 500 eV, the Γ point alone, Gaussian smearing of 0.01 eV and a dipole correction. Each gas is one molecule in a box, at the same cutoff. The PAW datasets are VASP's C_GW_new, Cl_h, H_GW, O_GW_new and Si, whose projectors are applied in real space on slabs. Structures were converged on r²SCAN+rVV10's own forces, to 0.03 eV/Å unless a doubt says otherwise, by our optimiser, in which a learned potential only chooses the next point. Each energy is then a single point from a fresh start, with its total moment held at a whole number. Where a closed shell on a slab had orbitals that polarise easily, or a narrow gap, a start with opposed moments was tried too, and a triplet if that won, if the gap was narrow or, in r²SCAN+rVV10, if one atom had filled and empty levels close together. A molecule with a small gap was tried at other total moments. Other methods began from r²SCAN+rVV10's moments, and on a slab kept an open shell's total. The lowest state is given, and that search can miss a lower one. The values in HSE06-D3(BJ), rev-vdW-DF2 and RPBE are such single points on r²SCAN+rVV10's structures, and not those methods' own minima or saddles. RPBE has no dispersion term, so can put a state that dispersion binds, as it does a large adsorbed molecule, far too high. Short launches in RPBE start each run, seed its spins, and print the charges of r²SCAN+rVV10's orbitals, which they then hold still. Their energies and forces, of which VASP can warn, aren't used.", "search": "Paths were searched with the potential PET-MAD (PET-MAD-S 1.6, learned from r²SCAN without spin), with D3(BJ) added. From 10 choices of reacting atoms it relaxed 217 poses with the bonds half made, tried to climb from 32 of them to saddles, and drove the bonds from 20 other starts, and found 45 paths, repeats included. The choices were of these sorts: at an OH bonded to one Si, with that group's own hydrogen; at an OH bonded to one Si, whose proton is passed on by an OH bonded to one Si. A second learned potential made 180 further searches for saddles. 8 of the lowest paths were then tried in DFT. The record gives one that runs downhill from the gas if there is one, and otherwise the lowest, preferring those without side reactions. Each saddle has a negative curvature in DFT, and was followed down on both sides. A lower path, or another reaction altogether, may exist.", "clusters": "A value “on a cluster” is the slab's in HSE06-D3(BJ), plus the named method's less HSE06-D3(BJ)'s on CH12Cl2O3Si3, which is cut from each structure around the reacting atoms, with H on its 7 cut bonds. A gas is its own cluster. Those runs are PySCF's, all-electron and scalar-relativistic (X2C), with density fitting and no counterpoise correction. The functionals are in x2c-TZVPPall with added diffuse functions, and the VV10 and rVV10 terms are evaluated on densities that were converged without them. CCSD(T) is on restricted Hartree–Fock orbitals in x2c-TZVPPall, with a frozen core, and without the empty natural orbitals that MP2 and HSE06 hardly fill. MP2 adds those orbitals and the step to x2c-QZVPPall with diffuse functions, without extrapolating. Whatever the cluster leaves out, such as most of a molecule's binding by dispersion, stays the hybrid's. As a test of the cut, the change from r²SCAN+rVV10 to HSE06-D3(BJ) in the barrier differs by 0.03 eV between cluster and slab, or 3% of that value. In six other cases, ωB97M-V's values on a cluster lay a mean 0.07 eV (6%) from its values on the whole slab in our DFT code, mostly binding more, and 0.19 eV (25%) for one adsorption.", "zero_point_terms": "They are harmonic, from the vibrations of 14 atoms at and around the reacting bonds, with all the others held. Each is for r²SCAN+rVV10's own states, and needn't suit a method whose value is between others. DFT's are from central differences of 0.03 Å, which soften the turning of an X–H, so that a free H₂'s or HF's reads up to about 200i cm⁻¹. "}, "known_errors": ["This sort of step missed our check against measurements. Against 4 measured apparent activation energies, of silanes with silica's OH and of water with Al–CH₃, with zero-point terms added, r²SCAN+rVV10 was off by 0.27 eV on average (31% of their mean size), and too low in 2. On the same structures the error was 0.26 eV (30%) in HSE06-D3(BJ), 0.28 eV (33%) in rev-vdW-DF2, 0.48 eV (56%) in RPBE. Of 5 differences over 0.3 eV between those cases, r²SCAN+rVV10 had the right sign in 3, and was off by 0.45 eV (55%) on average. One reference was measured in supercritical CO₂, and one is our slope through two measured rates. No barrier of a metal precursor, or on a nitride, was checked. As a rough test of energies, one molecule's ligand exchanges in r²SCAN+rVV10 released this share of a whole cycle's measured heat, which includes the film's condensation: 72% for Al₂O₃. These checks, and any counts of repeated searches, are from calculations in our DFT code, another code. On our DFT code's structures for 81 cases, VASP's barriers and energies differed from that code's by a mean 0.016 eV in r²SCAN+rVV10 (1.4% of their mean size), by 0.009 eV or less in HSE06-D3(BJ) and RPBE (under 1%), and by 0.031 eV in rev-vdW-DF2 (3%). In the 38 quickest of 64 cases that were repeated whole, r²SCAN+rVV10's values differed by a median 0.013 eV (1%). But three of those searches ended with another path or site, and had values up to fourfold, or 1.5 eV, apart.", "In 97 random steps of this kind, searched with one potential, a second search with twice the tries found a path more than 0.1 eV lower, or one with no barrier, in 16, where barriers averaged 0.9 eV. Three slower ones hadn't ended, and neither search can find a mechanism that wasn't among its routes.", "In our DFT code, a finer k-mesh moved barriers and reaction energies by under 0.01 eV on average (under 1%), and by 0.17 eV at most.", "Energies are electronic ones, extrapolated to no smearing, with no zero-point, thermal or entropy terms and no spin–orbit coupling. They hold for this slab and coverage, and the slab's size wasn't varied for this case."], "doubts": ["Some of these results are doubtful; see the notes after them."], "reacting_bonds": {"site_and_mechanism": "at an OH bonded to one Si, whose proton is passed on by an OH bonded to one Si", "bonds_to_form": ["H99–Cl106", "Si101–O96", "H97–O98"], "bonds_to_break": ["O98–H99", "Si101–Cl106", "O96–H97"]}, "outcome": "One saddle was found on the path.", "values": [{"quantity": "barrier", "definition": "The energy of the saddle less that of the surface before the step. The path itself starts 0.06 eV above the latter, and no barrier between those two was calculated.", "eV": {"r²SCAN+rVV10": 1.18, "CCSD(T) on a cluster": 1.4, "HSE06-D3(BJ)": 1.29, "rev-vdW-DF2": 1.1, "RPBE": 1.38, "ωB97M-V on a cluster": 1.34}, "agreement": "The slab's 3 methods with dispersion span 0.19 eV, or 16% of r²SCAN+rVV10's value.", "zero_point_term_to_add_eV": {"r²SCAN+rVV10": -0.11}}, {"quantity": "reverse barrier", "definition": "The energy of the saddle less that of the path's end.", "eV": {"r²SCAN+rVV10": 1.04, "CCSD(T) on a cluster": 1.31, "HSE06-D3(BJ)": 1.11, "rev-vdW-DF2": 0.96, "RPBE": 1.28, "ωB97M-V on a cluster": 1.2}, "agreement": "The slab's 3 methods with dispersion span 0.15 eV, or 14% of r²SCAN+rVV10's value.", "zero_point_term_to_add_eV": {"r²SCAN+rVV10": -0.05}}, {"quantity": "reaction energy", "definition": "The energy of the products apart less that of the surface before the step. It's negative where the step releases energy. The surface after was relaxed from this path's end, and may not be in its lowest form.", "eV": {"r²SCAN+rVV10": 0.44, "CCSD(T) on a cluster": 0.35, "HSE06-D3(BJ)": 0.5, "rev-vdW-DF2": 0.42, "RPBE": 0.18, "ωB97M-V on a cluster": 0.42}, "agreement": "The slab's 3 methods with dispersion agree on the sign, and span 0.08 eV, or 18% of r²SCAN+rVV10's value. RPBE, without dispersion, has the same sign as r²SCAN+rVV10.", "zero_point_term_to_add_eV": {"r²SCAN+rVV10": -0.12}}, {"quantity": "reaction energy before anything leaves", "definition": "The energy of the path's end less that of the surface before the step.", "eV": {"r²SCAN+rVV10": 0.13, "CCSD(T) on a cluster": 0.1, "HSE06-D3(BJ)": 0.19, "rev-vdW-DF2": 0.14, "RPBE": 0.1, "ωB97M-V on a cluster": 0.15}, "agreement": "The slab's 3 methods with dispersion agree on the sign, and span 0.06 eV, or 46% of r²SCAN+rVV10's value. RPBE, without dispersion, has the same sign as r²SCAN+rVV10.", "zero_point_term_to_add_eV": {"r²SCAN+rVV10": -0.06}}, {"quantity": "desorption energy of what leaves", "definition": "The energy of the products apart less that of the path's end. It includes the surface's relaxation afterwards, and no barrier to it was searched for.", "eV": {"r²SCAN+rVV10": 0.3, "CCSD(T) on a cluster": 0.26, "HSE06-D3(BJ)": 0.31, "rev-vdW-DF2": 0.28, "RPBE": 0.08, "ωB97M-V on a cluster": 0.27}, "agreement": "The slab's 3 methods with dispersion agree on the sign, and span 0.03 eV, or 10% of r²SCAN+rVV10's value. RPBE, without dispersion, has the same sign as r²SCAN+rVV10.", "zero_point_term_to_add_eV": {"r²SCAN+rVV10": -0.06}}], "rate_constants": {"about": "log₁₀ of rates in s⁻¹ over one saddle at one site, by harmonic transition-state theory. Each takes its method's energies, and r²SCAN+rVV10's quantum vibrations of the atoms that the zero-point terms cover, with those under 50 cm⁻¹ raised to that. The spread is that of the methods with dispersion. It isn't the whole error, since tunnelling, other paths, anharmonic motion and the other atoms' entropy are left out. None is given where a barrier is too low for the theory, or from a molecule that the method binds by under 3kT. They haven't been checked against measurements, and aren't rates of growth or etching.", "tables": [{"of": "From the surface before the step over the saddle.", "rates": [{"celsius": 100, "log10_per_second": {"r²SCAN+rVV10": -2.7, "CCSD(T) on a cluster": -5.8, "HSE06-D3(BJ)": -4.3, "rev-vdW-DF2": -1.7, "RPBE": -5.4, "ωB97M-V on a cluster": -5.0}, "spread_in_decades": 4.1}, {"celsius": 200, "log10_per_second": {"r²SCAN+rVV10": 0.3, "CCSD(T) on a cluster": -2.2, "HSE06-D3(BJ)": -1.0, "rev-vdW-DF2": 1.1, "RPBE": -1.9, "ωB97M-V on a cluster": -1.5}, "spread_in_decades": 3.3}, {"celsius": 300, "log10_per_second": {"r²SCAN+rVV10": 2.2, "CCSD(T) on a cluster": 0.2, "HSE06-D3(BJ)": 1.2, "rev-vdW-DF2": 2.9, "RPBE": 0.4, "ωB97M-V on a cluster": 0.7}, "spread_in_decades": 2.7}, {"celsius": 400, "log10_per_second": {"r²SCAN+rVV10": 3.5, "CCSD(T) on a cluster": 1.8, "HSE06-D3(BJ)": 2.7, "rev-vdW-DF2": 4.1, "RPBE": 2.0, "ωB97M-V on a cluster": 2.3}, "spread_in_decades": 2.3}]}, {"of": "Backwards from the path's end over the saddle. The molecule can desorb instead, so this doesn't rank gases by how readily they react.", "rates": [{"celsius": 100, "log10_per_second": {"r²SCAN+rVV10": -1.9, "CCSD(T) on a cluster": -5.4, "HSE06-D3(BJ)": -2.7, "rev-vdW-DF2": -0.8, "RPBE": null, "ωB97M-V on a cluster": -3.9}, "spread_in_decades": 4.6}, {"celsius": 200, "log10_per_second": {"r²SCAN+rVV10": 0.9, "CCSD(T) on a cluster": -1.9, "HSE06-D3(BJ)": 0.2, "rev-vdW-DF2": 1.7, "RPBE": null, "ωB97M-V on a cluster": -0.7}, "spread_in_decades": 3.6}, {"celsius": 300, "log10_per_second": {"r²SCAN+rVV10": 2.7, "CCSD(T) on a cluster": 0.4, "HSE06-D3(BJ)": 2.1, "rev-vdW-DF2": 3.4, "RPBE": null, "ωB97M-V on a cluster": 1.3}, "spread_in_decades": 3.0}, {"celsius": 400, "log10_per_second": {"r²SCAN+rVV10": 3.9, "CCSD(T) on a cluster": 2.0, "HSE06-D3(BJ)": 3.5, "rev-vdW-DF2": 4.5, "RPBE": null, "ωB97M-V on a cluster": 2.8}, "spread_in_decades": 2.5}]}]}, "notes": ["Where two minima follow each other on the path, the saddle between them wasn't located. They can differ in conformation or in bonding.", "A separate search over sites and conformers found no product of this equation alone that lies more than 0.05 eV below this path's.", "HSE06-D3(BJ)'s exact exchange is on VASP's coarser grid (PRECFOCK = Fast). "], "states": {"about": "All of these are r²SCAN+rVV10's, unless a key names another method. An atom's number is its place in the cell, and a bonded neighbour is any atom within about 1.3 times the sum of the covalent radii, which at a saddle can be a mere contact. Energies count from the surface before the step, with any arriving gas far away. An imaginary wavenumber is from DFT's curvature along a direction that the optimiser's model gave, so its size is roughly a lower limit. Stiff vibrations are the harmonic ones above 1300 cm⁻¹, of the atoms around the reacting bonds alone. A slab's gap and edges are those of the whole thin slab at its k-points, surface states and underside included, so they aren't the material's own. Where a molecule has no bound empty level, its LUMO is a state of its box. The dipole is the whole cell's, and is positive where its positive end is on top. Bader's charges are from VASP's smooth valence density, in basins that critic2 found, and in tests lay up to 0.23 e from those of our DFT code (about 6% of Si's, and 10% of H's). ", "in_order": [{"state": "the surface before the step", "is": "a minimum", "energy_eV": 0.0, "lengths_Å": {"H99–Cl106": 6.18, "Si101–O96": 4.03, "H97–O98": 2.9, "O98–H99": 0.98, "Si101–Cl106": 2.03, "O96–H97": 0.97}, "stiff_vibrations_per_cm": [1421, 1430, 3024, 3110, 3119, 3477, 3727], "bonded_neighbours_Å": {"O96": "H97 0.97, Si72 1.63", "H97": "O96 0.97", "O98": "H99 0.98, Si74 1.59", "H99": "O98 0.98", "Si101": "O100 1.63, C102 1.83, Cl106 2.03, Cl107 2.06", "Cl106": "Si101 2.03"}, "bader_charges_e": {"O96": -1.47, "H97": 0.67, "O98": -1.51, "H99": 0.72, "Si101": 2.94, "Cl106": -0.74}, "gap_eV": {"r²SCAN+rVV10": 6.26, "HSE06-D3(BJ)": 7.4}, "band_edges_from_the_vacuum_eV": {"r²SCAN+rVV10": {"highest_filled": -8.32, "lowest_empty": -2.06}, "HSE06-D3(BJ)": {"highest_filled": -9.26, "lowest_empty": -1.87}}, "dipole_e_Å": -0.63}, {"state": "the path's start", "is": "a minimum", "energy_eV": 0.06, "lengths_Å": {"H99–Cl106": 2.58, "Si101–O96": 3.3, "H97–O98": 1.72, "O98–H99": 0.96, "Si101–Cl106": 2.08, "O96–H97": 0.97}}, {"state": "intermediate 1", "is": "a minimum", "energy_eV": 1.12, "lengths_Å": {"H99–Cl106": 2.16, "Si101–O96": 1.92, "H97–O98": 1.54, "O98–H99": 0.98, "Si101–Cl106": 2.26, "O96–H97": 1.02}}, {"state": "the saddle", "is": "a saddle", "energy_eV": 1.18, "lengths_Å": {"H99–Cl106": 1.87, "Si101–O96": 1.79, "H97–O98": 1.22, "O98–H99": 1.03, "Si101–Cl106": 2.47, "O96–H97": 1.19}, "angles_deg": {"O98–H99–Cl106": 143, "Si101–Cl106–H99": 88, "Cl106–Si101–O96": 83, "H97–O96–Si101": 111, "H99–O98–H97": 96, "O96–H97–O98": 166}, "imaginary_wavenumber_per_cm": 336, "stiff_vibrations_per_cm": [1432, 1446, 1610, 2680, 3030, 3117, 3130], "bonded_neighbours_Å": {"O96": "H97 1.19, Si72 1.67, Si101 1.79", "H97": "O96 1.19, O98 1.22", "O98": "H99 1.03, H97 1.22, Si74 1.64", "H99": "O98 1.03", "Si101": "O100 1.70, O96 1.79, C102 1.85, Cl107 2.08, Cl106 2.47", "Cl106": "Si101 2.47"}, "bader_charges_e": {"O96": -1.57, "H97": 0.68, "O98": -1.48, "H99": 0.69, "Si101": 2.95, "Cl106": -0.7}, "gap_eV": {"r²SCAN+rVV10": 4.83, "HSE06-D3(BJ)": 5.68}, "dipole_e_Å": -0.96}, {"state": "the path's end", "is": "a minimum", "energy_eV": 0.13, "lengths_Å": {"H99–Cl106": 1.3, "Si101–O96": 1.67, "H97–O98": 0.98, "O98–H99": 1.84, "Si101–Cl106": 4.25, "O96–H97": 1.76}, "stiff_vibrations_per_cm": [1431, 1436, 2668, 3026, 3112, 3123, 3514], "bonded_neighbours_Å": {"O96": "Si72 1.65, Si101 1.67", "H97": "O98 0.98", "O98": "H97 0.98, Si74 1.61", "H99": "Cl106 1.30", "Si101": "O100 1.63, O96 1.67, C102 1.83, Cl107 2.04", "Cl106": "H99 1.30"}, "bader_charges_e": {"O96": -1.62, "H97": 0.7, "O98": -1.5, "H99": 0.38, "Si101": 3.04, "Cl106": -0.4}, "gap_eV": {"r²SCAN+rVV10": 5.79, "HSE06-D3(BJ)": 6.71}, "dipole_e_Å": -0.72}, {"state": "the surface after the step", "is": "a minimum", "lengths_Å": {"Si101–O96": 1.66, "H97–O98": 0.97, "O96–H97": 1.83}, "stiff_vibrations_per_cm": [1434, 1435, 3029, 3113, 3124, 3655], "bonded_neighbours_Å": {"O96": "Si72 1.65, Si101 1.66", "H97": "O98 0.97", "O98": "H97 0.97, Si74 1.60", "Si101": "O100 1.63, O96 1.66, C102 1.83, Cl107 2.04"}, "bader_charges_e": {"O96": -1.62, "H97": 0.7, "O98": -1.49, "Si101": 3.04}, "gap_eV": {"r²SCAN+rVV10": 6.31, "HSE06-D3(BJ)": 7.41}, "band_edges_from_the_vacuum_eV": {"r²SCAN+rVV10": {"highest_filled": -8.06, "lowest_empty": -1.75}, "HSE06-D3(BJ)": {"highest_filled": -8.98, "lowest_empty": -1.57}}, "dipole_e_Å": -0.39}, {"state": "the leaving gas", "is": "a molecule of HCl", "lengths_Å": {"H99–Cl106": 1.28}, "stiff_vibrations_per_cm": [2972], "bonded_neighbours_Å": {"H99": "Cl106 1.28", "Cl106": "H99 1.28"}, "bader_charges_e": {"H99": 0.29, "Cl106": -0.29}, "homo_lumo_gap_eV": {"r²SCAN+rVV10": 7.79, "HSE06-D3(BJ)": 8.31}}]}, "structures": {"about": "Positions in Å of the reacting groups and the atoms that hold them, with the vacuum along +z. The slab is periodic in its plane, so two bonded atoms may be printed a cell apart. The minima and saddles are r²SCAN+rVV10's.", "the path's start": "Si72 8.23 6.43 14.73; Si74 7.43 1.82 14.85; O96 8.39 5.12 15.64; H97 7.74 4.40 15.72; O98 7.28 2.80 16.14; H99 7.90 2.66 16.87; O100 11.35 5.32 15.84; Si101 11.16 5.04 17.42; C102 10.15 6.29 18.30; Cl106 10.31 3.16 17.64; Cl107 13.01 4.87 18.25", "the saddle": "Si72 8.29 6.50 14.71; Si74 7.43 1.91 14.80; O96 8.55 5.14 15.64; H97 7.85 4.18 15.66; O98 7.31 3.11 15.90; H99 7.38 3.18 16.93; O100 11.03 5.43 15.88; Si101 9.76 5.09 16.96; C102 9.82 6.55 18.09; Cl106 7.82 4.36 18.31; Cl107 10.54 3.22 17.46", "the path's end": "Si72 8.28 6.51 14.72; Si74 7.37 1.89 14.83; O96 8.53 5.19 15.68; H97 7.48 3.79 15.93; O98 7.16 2.88 16.08; H99 6.70 3.08 17.85; O100 11.11 5.49 15.93; Si101 9.77 5.12 16.78; C102 9.46 6.22 18.20; Cl106 6.51 3.59 19.04; Cl107 10.00 3.20 17.43"}, "notes_on_the_results": {"doubts": ["Intermediate 1 lies 1.06 eV above the path's start. No path up to it was converged, so a higher saddle may lie there."]}, "run_times": ["search for the lowest product with the learned potential PET-MAD and D3(BJ), 2 runs (107 to 109 atoms): 497 to 500 s each on 16 vCPUs (AMD EPYC).", "first guesses at the step's saddles with the learned potential PET-MAD and D3(BJ), 2 runs (107 to 109 atoms): 391 to 739 s each on 16 vCPUs (AMD EPYC).", "relaxations with a learned potential, and not DFT, 2 runs (105 to 107 atoms): 24 to 39 s each on one shared H100.", "checks of the proposed structures with the learned potential PET-MAD and D3(BJ), 3 runs (107 to 109 atoms): 48 to 124 s each on 8 vCPUs (AMD EPYC, Intel Xeon).", "search for the step's paths with the learned potential PET-MAD and D3(BJ) (107 atoms): 6,658 s on 16 vCPUs (AMD EPYC).", "searches for saddles and their ends with a learned potential, and not DFT, 3 runs (107 atoms): 53 to 285 s each on one shared H100.", "single points of a molecule or a capped cluster in HSE06-D3(BJ), ωB97M-V, r²SCAN+rVV10, in a triple-zeta basis, in PySCF, 5 runs (2 to 21 atoms): 7 to 230 s each on 8 vCPUs (Intel Xeon).", "CCSD(T) of a molecule or a capped cluster in a triple-zeta basis, with MP2 in a quadruple-zeta one, in PySCF, 4 runs (19 to 21 atoms): 459 to 1,380 s each on 16 vCPUs (Intel Xeon).", "CCSD(T) of a molecule or a capped cluster in a triple-zeta basis, with MP2 in a quadruple-zeta one, in PySCF (2 atoms): 6 s on 8 vCPUs (Intel Xeon)."]}